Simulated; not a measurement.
{"title": "A matched pair for the selective deposition of Mo: MoO₂Cl₂, with aniline as the inhibitor, on H-covered Ru and on HfO₂", "precursor": "MoO₂Cl₂ [dichlorodioxomolybdenum]", "inhibitor": "aniline", "co-reactant": "H₂ [hydrogen]", "series": ["Selective deposition: MoO₂Cl₂ [dichlorodioxomolybdenum], after aniline, on two surfaces. The first is each member in turn, and the second is amorphous HfO₂ with 6.7 OH per nm²"], "method": "Plane-wave PAW DFT, on periodic slabs. Learned potentials quenched any glass and proposed the poses and paths, and r²SCAN+rVV10 refined the lowest, so it gives the structures, bond lengths and charges. The other functionals' energies are single points on those structures, with hybrids only where the slab has a gap. A lower pose or path may exist, and only a few sorts of first reaction were searched. On a layer those were up to three sorts at what is left of the surface, and one attack on the inhibitor.", "known_errors": "Such calculations failed our test of whether they predict a measured selectivity. A kinetic rule, which we fixed beforehand, turned their energies into a call of growth on one surface, on the other, or with no selectivity. It was right for 22 of 50 published cases (44%), where always saying “no selectivity” is right for 25. Of the 25 selective cases it got 6 and had 3 backwards, and it called 9 of the other 25 selective. Where all the functionals agreed it was right for 19 of 38. On 24 further cases it got 11, as does that same guess. This tests the slabs, the energies and that rule together, and says nothing of any one energy's accuracy. The simpler comparisons of rates that are given here weren't tested themselves, and neither they nor the methods' agreement should be read as a forecast of whether or where a film grows. Each surface is one small, ideal patch, which is taken to stay as it is. A rate is that of the most reactive site that was found, however scarce, so a face with few such sites can seem as reactive as one with many. Steps, grain boundaries, dirt, later reactions, the precursor's decomposition in the gas and the growth of nuclei are left out, so a ratio of first steps' rates isn't a film's selectivity. This method's transition states missed our check against measurements: r²SCAN+rVV10 put 18 of 19, mostly of small molecules on silicon and metals, lower against the gas than experiments do, and was off by 0.38 eV on average (76% of their mean size, or 3.7 decades in a rate at 250 °C), and rev-vdW-DF2 by 0.30 eV (59%). A second check judged r²SCAN+rVV10's mean errors by pass marks that we fixed beforehand. Its measurements are mostly of small molecules, and its desorptions mostly of weakly bound ones, near 200 K. The 55 free-energy barriers to desorption from metals were 22% off, mostly too high, which passes, but is no better than guessing one value for all (rev-vdW-DF2 was 30% off, mostly too low, and misses). Without Au and Ag r²SCAN+rVV10's error is 32%, which would miss. The 31 on bare oxides and graphite were 18% off, which passes (rev-vdW-DF2 was 29% off, and misses). The 20 prefactors of desorption were 1.5 decades off, mostly too high, which only just passes, but is no better than guessing one value for all. The 16 free-energy barriers to a first reaction on metals were 26% off, mostly too low, which misses (rev-vdW-DF2 was 26% off, mostly too low, and misses). The 14 free-energy barriers to a layer's decomposition on metals were 51% off, mostly too high, which misses, and is no better than guessing one value for all (rev-vdW-DF2 was 50% off, and misses). The worst was four times too high, in a perfect layer that left its fragments no free site, and 3 more layers gave no value. The 10 chances that a precursor reacts at a collision were 4.2 decades off, too high in 8, which misses, and is no better than guessing one value for all (rev-vdW-DF2 was 4.0 decades off, too high in 8, and misses). About half of those references are our estimates from the dose that saturates a face, whereas the calculation is for its best site. The 12 chances that H₂ or CH₄ reacts at a collision with a metal were 1.6 decades off, too high in 12, which passes (rev-vdW-DF2 was 1.0 decades off, too high in 10, and passes). The 43 full layers' densities were 27% off, which misses. On metals the outcome was right for 42 of 43 molecules that react on heating, and 18 of 27 that leave whole, which misses. Another 5 of its slowest cases hadn't ended. No rate was checked for a precursor of Mo, Ru or Hf, on a native oxide, or for any precursor on a layer.", "definitions": "Energies are electronic ones, in eV, with no zero-point term. A binding energy, a top and a reaction energy count from the surface and the molecule apart, and are negative where they lie lower. A reaction's top is its highest saddle, or what stands in for one, and its products may lie higher still. Its barrier is that top above the whole molecule's bound state, as it's given. No barrier was searched between that state and the gas or a path's start, so the desorption barrier is taken as the binding's size. A reaction's values are those of the site where its path was followed, and its product may lie lower at another. A table of the fastest reaction's rates takes each method's own fastest at each temperature. But on a layer each reaction's way in from the gas was followed too, and gives the top where it's the harder step. A layer's loss counts from the intact layer, with any co-reactant apart. It's that of one of the better-held molecules, so a weaker one may go sooner, and the last ones later. A method that has no value for it is given r²SCAN+rVV10's in the fates. Those and the uptakes are a freshly dosed layer's, before any co-reactant. A star marks what is bound to the surface, and ·H a molecule or ligand that has taken up a hydrogen.", "rates": {"about": "Rates are by transition-state theory, from each named method's energies on r²SCAN+rVV10's structures, with a value for each temperature. The spread is the range of the methods' logarithms. rev-vdW-DF2 and optB88-vdW are close kin, so their agreement shows little. Gases are ideal, with their translation, rigid rotation, symmetry number and spin. Calculated vibrations are r²SCAN+rVV10's harmonic ones, of the whole molecule and of the surface's light atoms that it engages. A small imaginary one counts as real, and any under 50 cm⁻¹ is raised to that. Vibrations from the clean face are r²SCAN+rVV10's harmonic ones for the same sort of state without the inhibitor, so they leave out any entropy that crowding takes. Estimated vibrations come from a rule of ours, which turns a gas's rigid motions into soft vibrations and is fitted to calculated ones, so their prefactors are only typical ones. On 919 calculated states, most of them outside that fit, it misses the free energy's thermal part by 12% on average (about 13-fold in a rate at 280 °C), and by far more with bulky ligands, so it's shifted to match a like calculated state where there is one. Every site is taken to cover 0.2 nm², to match the calculated one, to ignore its neighbours and to trap each molecule that strikes it while it's empty. Desorption follows from that by detailed balance. “At once” marks a constant over kT/h, about 10¹³ s⁻¹, where this theory fails and no spread is given. A reaction's rate is how fast an unreacted site is converted for good, if that were its only reaction. A product can fall back until its by-product leaves, or until a further step uses it up, which is assumed to take a second. Only the time that a site spends unreacted is counted, so a rate can exceed that step's. A layer's group that leaves as a molecule counts as lost only once it's in the gas. An H atom that splits off an arriving molecule on a metal is assumed not to return. The rate includes the wait for a molecule, so it can't exceed the collisions, and methods that all reach that limit may still differ on the barrier. Tunnelling, other conformers and a weakly bound molecule's free gliding are left out, so the spread isn't the whole error. These are single steps on an ideal face, and not rates of growth.", "celsius": [250, 400, 550], "pressures_Pa": {"precursor": 10, "inhibitor": 100, "co-reactant": 100}}, "surfaces": {"H-covered Ru": {"is": "Ru(0001), with a full layer of H in fcc hollows", "work_function_eV": {"r²SCAN+rVV10": 5.07}}, "HfO₂": {"is": "amorphous HfO₂ with 6.7 OH per nm²", "note": "This is one patch of 1.2 nm² of one glass, whose sites differ from each other and from other patches'.", "slab's_band_edges_from_the_vacuum_eV": {"r²SCAN+rVV10": {"highest_filled": -5.69, "lowest_empty": -1.4}, "HSE06-D3(BJ)": {"highest_filled": -6.39, "lowest_empty": -1.07}}}}, "precursor_on_the_clean_surfaces": {"H-covered Ru": {"cell": "1.01 nm², 80 atoms before the gas, 3×3 k-points and 540 eV", "doubts": ["A ligand's leaving with one of the face's H wasn't among the sorts that were searched, and its top might be lower."], "whole_molecule": {"held_by": "no bond or hydrogen bond, going by distances", "shortest_distances_Å": {"its O to the face's Ru": 3.35}, "bader_charge_of_the_bound_molecule_e": -0.05, "binding_energy_eV": {"r²SCAN+rVV10": -0.48, "rev-vdW-DF2": -0.37, "optB88-vdW": -0.5, "spread": "0.13 eV (27%)"}, "vibrations": "calculated", "desorption": {"log10_rate_constant_per_second": {"r²SCAN+rVV10": [12.6, "at once", "at once"], "rev-vdW-DF2": ["at once", "at once", "at once"], "optB88-vdW": [12.4, "at once", "at once"]}}}, "fastest_reaction_by_r²SCAN+rVV10_at_400_C": {"equation": "MoO₂Cl₂ → MoO₂Cl* + Cl*", "doubts": ["Some of these results are doubtful; see the notes after them."], "sort": "scission of its Mo–Cl bond", "lengths_at_its_top_Å": {"Mo–Cl, parting": 3.35}, "bader_charge_of_the_gas's_atoms_at_its_end_e": -0.27, "barrier_eV": {"r²SCAN+rVV10": 0.95, "rev-vdW-DF2": 1.01, "optB88-vdW": 1.07, "spread": "0.12 eV (13%)"}, "reaction_energy_eV": {"r²SCAN+rVV10": -0.41, "rev-vdW-DF2": -0.13, "optB88-vdW": -0.16, "spread": "0.28 eV (68%)"}, "vibrations": "calculated", "log10_prefactor_per_second_at_400_C": 12.1, "notes_on_the_results": {"doubts": ["By r²SCAN+rVV10 at 400 °C its product mostly falls back, so its rate rests on the assumed further step, and would be higher if that is quicker, as when its parts move apart on the metal or one of them desorbs.", "A path with a saddle 0.49 eV lower was passed over, for its poorer product or its other stages.", "Its reaction energy is that of a lower form of the product, to which no way was calculated."]}}, "log10_rate_of_the_fastest_reaction_per_site_per_second": {"r²SCAN+rVV10": [-10.1, -10.8, -11.1], "rev-vdW-DF2": [-12.8, -12.9, -12.8], "optB88-vdW": [-12.6, -12.7, -12.7], "spread": [2.7, 2.1, 1.7]}, "other_reactions": [{"equation": "MoO₂Cl₂ → MoOCl₂* + O*", "doubts": ["Some of these results are doubtful; see the notes after them."], "r²SCAN+rVV10": {"reaction_energy_eV": 0.27}, "notes_on_the_results": {"doubts": ["At 400 °C its product mostly falls back.", "Its reaction energy is that of a lower form of the product, to which no way was calculated."]}}]}, "HfO₂": {"cell": "1.19 nm², 105 atoms before the gas, 1×1 k-points and 540 eV", "doubts": ["Some of these results are doubtful; see the notes after them."], "whole_molecule": {"held_by": "2 bonds between its Mo and the face's O, 1 bond between its O and the face's Hf, 1 hydrogen bond between its Cl and the face's H and 1 hydrogen bond between its O and the face's H", "shortest_distances_Å": {"its Mo to the face's O": 2.07, "its O to the face's Hf": 2.21, "its Cl to the face's H": 2.14}, "its_most_stretched_bond": "Mo–Cl, by 9%", "bader_charge_of_the_bound_molecule_e": -0.22, "binding_energy_eV": {"r²SCAN+rVV10": -1.92, "rev-vdW-DF2": -1.5, "optB88-vdW": -1.7, "HSE06-D3(BJ)": -1.88, "ωB97M-V": -1.86, "spread": "0.42 eV (22%)"}, "vibrations": "calculated", "desorption": {"log10_prefactor_per_second_at_400_C": 18.1, "log10_rate_constant_per_second": {"r²SCAN+rVV10": [0.8, 4.7, 7.1], "rev-vdW-DF2": [4.8, 7.8, 9.7], "optB88-vdW": [3.0, 6.4, 8.5], "HSE06-D3(BJ)": [5.0, 7.4], "ωB97M-V": [1.4, 5.1, 7.5]}}}, "fastest_reaction_by_r²SCAN+rVV10_at_400_C": {"equation": "O–H* + MoO₂Cl₂ → O–MoO₂Cl* + HCl", "doubts": ["Some of these results are doubtful; see the notes after them."], "sort": "exchange of its Cl with the face's O–H", "lengths_at_its_top_Å": {"O–H, parting": 1.37, "H–Cl, forming": 1.44, "Mo–O, forming": 1.89}, "barrier_eV": {"r²SCAN+rVV10": 0.59, "rev-vdW-DF2": 0.48, "optB88-vdW": 0.54, "HSE06-D3(BJ)": 0.46, "ωB97M-V": 0.71, "spread": "0.25 eV (42%)"}, "reaction_energy_with_the_by_product_in_the_gas_eV": {"r²SCAN+rVV10": -1.02, "rev-vdW-DF2": -0.77, "optB88-vdW": -0.89, "HSE06-D3(BJ)": -1.1, "ωB97M-V": -1.01, "spread": "0.33 eV (32%)"}, "the_same_with_the_product_settled_to_a_lower_form_which_the_rates_do_not_use_eV": {"r²SCAN+rVV10": -1.22, "rev-vdW-DF2": -0.93, "optB88-vdW": -1.05, "HSE06-D3(BJ)": -1.31, "ωB97M-V": -1.21, "spread": "0.38 eV (31%)"}, "desorption_barrier_of_the_by_product_eV": {"r²SCAN+rVV10": 0.36, "rev-vdW-DF2": 0.33, "optB88-vdW": 0.36, "HSE06-D3(BJ)": 0.38, "ωB97M-V": 0.28, "spread": "0.10 eV (28%)"}, "vibrations": "calculated", "log10_prefactor_per_second_at_400_C": 12.4, "notes_on_the_results": {"doubts": ["An approximate top stands in for its transition state, so its rate is rough.", "Its top is a saddle that a separate search of ours found, and wasn't converged again here."]}}, "log10_rate_of_the_fastest_reaction_per_site_per_second": {"r²SCAN+rVV10": [4.2, 4.2, 4.1], "rev-vdW-DF2": [4.2, 4.2, 4.0], "optB88-vdW": [4.2, 4.2, 4.1], "HSE06-D3(BJ)": [4.2, 4.2, 4.1], "ωB97M-V": [4.2, 4.2, 4.1], "spread": [0.0, 0.0, 0.1]}, "other_reactions": [{"equation": "MoO₂Cl₂ → MoO₂Cl* + Cl*", "doubts": ["Some of these results are doubtful; see the notes after them."], "r²SCAN+rVV10": {"reaction_energy_eV": -1.87}, "notes_on_the_results": {"doubts": ["At 400 °C its product mostly falls back.", "One of its bonds parts where no saddle was located, so its saddle is that of another stage.", "Its saddle is very loose, or another motion's."]}}, {"equation": "O–H* + MoO₂Cl₂ → O–MoOCl₂(OH)*", "doubts": ["Some of these results are doubtful; see the notes after them."], "r²SCAN+rVV10": {"reaction_energy_eV": -1.96}, "notes_on_the_results": {"doubts": ["At 400 °C its product mostly falls back.", "Its reaction energy is that of a lower form of the product, to which no way was calculated."]}}], "notes_on_the_results": {"doubts": ["D3's coefficients for Mo switch near these structures, by a step of about 0.09 eV for each such atom, so HSE06-D3(BJ)'s values are less sure."]}}}, "inhibitor_on_the_clean_surfaces": {"H-covered Ru": {"cell": "1.01 nm², 80 atoms before the gas, 3×3 k-points and 510 eV", "whole_molecule": {"held_by": "no bond or hydrogen bond, going by distances", "shortest_distances_Å": {"its N to the face's Ru": 3.54}, "bader_charge_of_the_bound_molecule_e": 0.11, "binding_energy_eV": {"r²SCAN+rVV10": -0.82, "rev-vdW-DF2": -0.68, "optB88-vdW": -0.82, "spread": "0.14 eV (17%)"}, "vibrations": "calculated", "desorption": {"log10_prefactor_per_second_at_400_C": 16.4, "log10_rate_constant_per_second": {"r²SCAN+rVV10": [9.8, 11.3, 12.2], "rev-vdW-DF2": [11.1, 12.3, 13.0], "optB88-vdW": [9.8, 11.3, 12.2], "spread": [1.0, 0.8]}}}, "fastest_reaction_by_r²SCAN+rVV10_at_400_C": {"equation": "aniline → NHPh* + H*, by N–H scission", "doubts": ["Some of these results are doubtful; see the notes after them."], "sort": "scission of its N–H bond", "lengths_at_its_top_Å": {"N–H, parting": 1.73}, "bader_charge_of_the_gas's_atoms_at_its_end_e": -0.29, "barrier_eV": {"r²SCAN+rVV10": 2.02, "rev-vdW-DF2": 1.95, "optB88-vdW": 2.04, "spread": "0.09 eV (4%)"}, "top_eV": {"r²SCAN+rVV10": 1.21, "rev-vdW-DF2": 1.27, "optB88-vdW": 1.23, "spread": "0.06 eV (5%)"}, "reaction_energy_eV": {"r²SCAN+rVV10": 1.0, "rev-vdW-DF2": 1.12, "optB88-vdW": 1.05, "spread": "0.12 eV (12%)"}, "vibrations": "calculated", "log10_prefactor_per_second_at_400_C": 12.4, "notes_on_the_results": {"doubts": ["By r²SCAN+rVV10 at 400 °C its H could return within a second, so its rate holds only if that H is carried off."]}}, "log10_rate_of_the_fastest_reaction_per_site_per_second": {"r²SCAN+rVV10": [-9.9, -7.5, -6.0], "rev-vdW-DF2": [-10.6, -8.1, -6.4], "optB88-vdW": [-10.1, -7.7, -6.1], "spread": [0.7, 0.6, 0.4]}, "other_reactions": [{"equation": "aniline → C₆H₆N* + H*, by C–H scission", "doubts": ["Some of these results are doubtful; see the notes after them."], "r²SCAN+rVV10": {"reaction_energy_eV": 1.18}, "notes_on_the_results": {"doubts": ["Its reaction energy is that of a lower form of the product, to which no way was calculated."]}}]}, "HfO₂": {"cell": "1.19 nm², 105 atoms before the gas, 1×1 k-points and 540 eV", "whole_molecule": {"held_by": "1 bond between its N and the face's Hf and 1 hydrogen bond between its H and the face's O", "shortest_distances_Å": {"its N to the face's Hf": 2.45, "its H to the face's O": 1.93}, "bader_charge_of_the_bound_molecule_e": 0.05, "binding_energy_eV": {"r²SCAN+rVV10": -1.4, "rev-vdW-DF2": -1.18, "optB88-vdW": -1.42, "HSE06-D3(BJ)": -1.54, "ωB97M-V": -1.5, "spread": "0.36 eV (26%)"}, "vibrations": "calculated", "desorption": {"log10_prefactor_per_second_at_400_C": 18.1, "log10_rate_constant_per_second": {"r²SCAN+rVV10": [6.0, 8.7, 10.4], "rev-vdW-DF2": [8.1, 10.3, 11.7], "optB88-vdW": [5.8, 8.6, 10.3], "HSE06-D3(BJ)": [4.7, 7.7, 9.6], "ωB97M-V": [5.1, 8.0, 9.8], "spread": [3.4, 2.6, 2.1]}}}, "fastest_reaction_by_r²SCAN+rVV10_at_400_C": {"equation": "OH* + aniline → NHPh* + H₂O", "sort": "condensation of its N–H with the face's O–H group", "lengths_at_its_top_Å": {"N–H, parting": 1.44, "H–O, forming": 1.11, "Hf–N, forming": 2.28}, "barrier_eV": {"r²SCAN+rVV10": 1.07, "rev-vdW-DF2": 1.0, "optB88-vdW": 1.08, "HSE06-D3(BJ)": 1.08, "ωB97M-V": 1.2, "spread": "0.20 eV (19%)"}, "top_eV": {"r²SCAN+rVV10": -0.33, "rev-vdW-DF2": -0.18, "optB88-vdW": -0.34, "HSE06-D3(BJ)": -0.45, "ωB97M-V": -0.29, "spread": "0.27 eV (82%)"}, "reaction_energy_with_the_by_product_in_the_gas_eV": {"r²SCAN+rVV10": 0.28, "rev-vdW-DF2": 0.39, "optB88-vdW": 0.29, "HSE06-D3(BJ)": 0.1, "ωB97M-V": 0.25, "spread": "0.29 eV (104%)"}, "desorption_barrier_of_the_by_product_eV": {"r²SCAN+rVV10": 0.63, "rev-vdW-DF2": 0.58, "optB88-vdW": 0.65, "HSE06-D3(BJ)": 0.58, "ωB97M-V": 0.6, "spread": "0.07 eV (11%)"}, "vibrations": "calculated", "log10_prefactor_per_second_at_400_C": 13.3}, "log10_rate_of_the_fastest_reaction_per_site_per_second": {"r²SCAN+rVV10": [2.0], "rev-vdW-DF2": [0.3, 1.0, 1.2], "optB88-vdW": [1.1, 1.8, 2.0], "HSE06-D3(BJ)": [2.4, 3.2, 2.9], "ωB97M-V": [1.2, 2.0]}, "other_reactions": [{"equation": "aniline → aniline*, which only swaps a proton with the face", "doubts": ["Some of these results are doubtful; see the notes after them."], "r²SCAN+rVV10": {"reaction_energy_eV": -1.37}, "notes_on_the_results": {"doubts": ["At 400 °C its product mostly falls back.", "Its saddle is very loose, or another motion's.", "Bonds other than its own changed too, and the energies include that.", "Its product is the whole molecule again, so its energy is no scission's, and its rate is only that of the swap."]}}]}}, "inhibitor_layers": {"H-covered Ru": {"no_layer": "No layer was built, since by r²SCAN+rVV10 the whole molecule leaves within a second even at 100 °C, and no reaction that was found would leave a lasting product within an hour at 1 kPa and up to 400 °C."}, "HfO₂": {"form": "a layer of C₆H₆N from aniline, held by N–Hf bonds, in place of some of the face's OH (aniline + OH* → C₆H₆N* + H₂O)", "molecules_in_the_cell": 5, "molecules_per_nm2": 4.2, "height_Å": 4.2, "bonds_to_the_face": {"N–Hf": {"for_each_molecule": 1.6, "mean_Å": 2.26}}, "share_of_the_face_hidden_from_above": 0.95, "widest_opening_from_above_Å": 1.2, "widest_opening_with_one_missing_Å": 2.3, "face's_protons_left_in_the_cell": {"O–H": 3}, "energy_of_adding_the_first_eV": {"r²SCAN+rVV10": 0.23, "rev-vdW-DF2": 0.34, "optB88-vdW": 0.24, "HSE06-D3(BJ)": 0.04, "ωB97M-V": 0.19, "spread": "0.30 eV (130%)"}, "loss_by_heat": {"equation": "C₆H₆N* + H* → aniline", "doubts": ["Some of these results are doubtful; see the notes after them."], "top_eV": {"r²SCAN+rVV10": 0.67, "rev-vdW-DF2": 0.63, "optB88-vdW": 0.62, "HSE06-D3(BJ)": 0.66, "ωB97M-V": 0.67, "spread": "0.05 eV (7%)"}, "reaction_energy_with_the_by_product_in_the_gas_eV": {"r²SCAN+rVV10": 1.11, "rev-vdW-DF2": 0.84, "optB88-vdW": 1.06, "HSE06-D3(BJ)": 1.26, "ωB97M-V": 1.13, "spread": "0.42 eV (38%)"}, "vibrations": "calculated and estimated", "log10_rate_per_molecule_per_second": {"r²SCAN+rVV10": [4.8, 7.6, 9.0], "rev-vdW-DF2": [6.7, 8.4, 9.4], "optB88-vdW": [4.2, 7.2, 9.0], "HSE06-D3(BJ)": [3.6, 6.8, 8.6], "ωB97M-V": [3.7, 6.9, 8.7], "spread": [3.1, 1.6, 0.8]}, "notes_on_the_results": {"doubts": ["A stretch of its way has no located saddle, and a higher one may lie there.", "Its top has no imaginary vibration among the atoms that were moved, so it's very flat, or needs more of the face to move.", "The layer is crowded, in that its weakest molecule gains 0.5 eV less than a lone one in r²SCAN+rVV10. Any one molecule's loss can relieve that, so a fast loss may only thin the layer."]}}, "loss_by_H₂": {"equation": "C₆H₆N* + H₂ → aniline + H*", "doubts": ["Some of these results are doubtful; see the notes after them."], "top_eV": {"r²SCAN+rVV10": 0.98, "rev-vdW-DF2": 1.0, "optB88-vdW": 1.02, "HSE06-D3(BJ)": 0.96, "ωB97M-V": 1.02, "spread": "0.06 eV (6%)"}, "reaction_energy_with_the_by_product_in_the_gas_eV": {"r²SCAN+rVV10": 1.56, "rev-vdW-DF2": 1.39, "optB88-vdW": 1.67, "HSE06-D3(BJ)": 1.59, "ωB97M-V": 1.56, "spread": "0.28 eV (18%)"}, "vibrations": "calculated", "log10_rate_per_molecule_per_second": {"r²SCAN+rVV10": [-6.9, -4.4, -3.0], "rev-vdW-DF2": [-6.7, -4.5, -3.0], "optB88-vdW": [-7.7, -4.7, -3.2], "HSE06-D3(BJ)": [-6.9, -4.2, -2.8], "ωB97M-V": [-7.1, -4.7, -3.2], "spread": [1.0, 0.5, 0.4]}, "notes_on_the_results": {"doubts": ["A path with a saddle 0.15 eV lower was passed over, for its poorer product or its other stages.", "The layer is crowded, in that its weakest molecule gains 0.5 eV less than a lone one in r²SCAN+rVV10. Any one molecule's loss can relieve that, so a fast loss may only thin the layer."]}}, "notes_on_the_results": {"doubts": ["At 200 °C, with the inhibitor at 100 Pa and what it gives off at 0.1 Pa, this layer's free energy is about 1.2 eV a cell above that of the clean face, by r²SCAN+rVV10 and a lone molecule's thermal terms. So it would fill only with more of the inhibitor, or less of that gas."]}}}, "precursor_on_a_full_layer": {"HfO₂": {"note": "These take the layer as given, though r²SCAN+rVV10 doesn't show it to stay at 250 or 400 or 550 °C.", "cell": "1.19 nm², with 160 atoms in the slab and its layer, 1×1 k-points and a cutoff of 540 eV", "doubts": ["Some of these results are doubtful; see the notes after them."], "not_searched": ["The clean face's reaction O–H* + MoO₂Cl₂ → O–MoOCl₂(OH)* wasn't searched here."], "whole_molecule": {"held_by": "hydrogen bonding of its O to an inhibitor's H", "shortest_distances_Å": {"its O to an inhibitor's H": 2.2}, "height_of_its_Mo_above_the_undisturbed_layer's_highest_heavy_atom_Å": -0.7, "bader_charge_of_the_bound_molecule_e": -0.09, "binding_energy_eV": {"r²SCAN+rVV10": -0.51, "rev-vdW-DF2": -0.35, "optB88-vdW": -0.58, "HSE06-D3(BJ)": -0.58, "spread": "0.23 eV (45%)"}, "vibrations": "estimated", "desorption": {"log10_rate_constant_per_second": {"r²SCAN+rVV10": [12.8, "at once", "at once"], "rev-vdW-DF2": ["at once", "at once", "at once"], "optB88-vdW": [12.2, "at once", "at once"], "HSE06-D3(BJ)": [12.2, "at once", "at once"]}}}, "fastest_reaction_by_r²SCAN+rVV10_at_400_C": {"doubts": ["Some of these results are doubtful; see the notes after them."], "sort": "exchange of its Cl with the face's O–H", "lengths_at_its_top_Å": {"O–H, parting": 1.41, "H–Cl, forming": 1.42, "Mo–O, forming": 1.82}, "barrier_eV": {"r²SCAN+rVV10": 0.57, "rev-vdW-DF2": 0.69, "optB88-vdW": 0.66, "HSE06-D3(BJ)": 0.83, "spread": "0.26 eV (46%)"}, "top_eV": {"r²SCAN+rVV10": 0.05, "rev-vdW-DF2": 0.34, "optB88-vdW": 0.08, "HSE06-D3(BJ)": 0.24, "spread": "0.29 eV"}, "reaction_energy_with_the_by_product_in_the_gas_eV": {"r²SCAN+rVV10": 0.06, "rev-vdW-DF2": 0.25, "optB88-vdW": 0.05, "HSE06-D3(BJ)": 0.14, "spread": "0.20 eV"}, "vibrations": "calculated and from the clean face and estimated", "log10_prefactor_per_second_at_400_C": 10.7, "notes_on_the_results": {"doubts": ["Its saddle wasn't followed down to the reactants and the products.", "In the learned potential its products didn't keep the equation's bonds while they lay together on the surface, so only their energy apart is given.", "Other bonds changed too, or an inhibitor was pushed up, and the energies include that."]}}, "log10_rate_of_the_fastest_reaction_per_site_per_second": {"r²SCAN+rVV10": [-2.1, -2.1, -2.0], "rev-vdW-DF2": [-4.9, -4.2, -3.8], "optB88-vdW": [-2.4, -2.3, -2.2], "HSE06-D3(BJ)": [-4.0, -3.5, -3.2], "spread": [2.8, 2.1, 1.8]}, "other_reactions": [{"doubts": ["Some of these results are doubtful; see the notes after them."], "notes_on_the_results": {"doubts": ["At 400 °C its product mostly falls back.", "Its saddle wasn't followed down to the reactants and the products."]}}, {"doubts": ["Some of these results are doubtful; see the notes after them."], "r²SCAN+rVV10": {"top_eV": 0.21, "reaction_energy_with_the_by_product_in_the_gas_eV": -0.16}, "notes_on_the_results": {"doubts": ["Its saddle wasn't followed down to the reactants and the products.", "Its saddle is so flat that the precursor's and the reacting atoms' vibrations show no unstable mode, so it may be only a shoulder.", "Other bonds changed too, or an inhibitor was pushed up, and the energies include that."]}}], "notes_on_the_results": {"doubts": ["D3's coefficients for Mo switch near these structures, by a step of about 0.15 eV for each such atom, so HSE06-D3(BJ)'s values are less sure."]}}}, "precursor_on_a_layer_with_one_molecule_missing": {"HfO₂": {"note": "These take the layer as given, though r²SCAN+rVV10 doesn't show it to stay at 250 or 400 or 550 °C.", "cell": "1.19 nm², with 149 atoms in the slab and its layer, 1×1 k-points and a cutoff of 540 eV", "doubts": ["Some of these results are doubtful; see the notes after them."], "not_searched": ["The clean face's reaction O–H* + MoO₂Cl₂ → O–MoOCl₂(OH)* wasn't searched here.", "The products of scission of its Mo–Cl bond were only the bound precursor, with a bridging ligand."], "whole_molecule": {"held_by": "bonding of its Mo to the face's O, bonding of its O to the face's Hf and bonding of its Cl to the face's Hf", "shortest_distances_Å": {"its Mo to the face's O": 2.04, "its O to the face's Hf": 2.38}, "height_of_its_Mo_above_the_undisturbed_layer's_highest_heavy_atom_Å": -4.0, "bader_charge_of_the_bound_molecule_e": -0.22, "binding_energy_eV": {"r²SCAN+rVV10": -1.29, "rev-vdW-DF2": -0.87, "optB88-vdW": -1.14, "HSE06-D3(BJ)": -1.29, "spread": "0.42 eV (33%)"}, "vibrations": "estimated", "desorption": {"log10_prefactor_per_second_at_400_C": 18.3, "log10_rate_constant_per_second": {"r²SCAN+rVV10": [6.0, 8.7, 10.5], "rev-vdW-DF2": [10.0, 11.9, 13.0], "optB88-vdW": [7.4, 9.8, 11.4], "HSE06-D3(BJ)": [6.0, 8.8, 10.5], "spread": [4.0, 3.2, 2.5]}}}, "fastest_reaction_by_r²SCAN+rVV10_at_400_C": {"doubts": ["Some of these results are doubtful; see the notes after them."], "sort": "exchange of its Cl with the face's O–H", "lengths_at_its_top_Å": {"O–H, parting": 1.4, "H–Cl, forming": 1.44, "Mo–O, forming": 1.89}, "barrier_eV": {"r²SCAN+rVV10": 1.26, "rev-vdW-DF2": 1.03, "optB88-vdW": 1.05, "HSE06-D3(BJ)": 1.28, "spread": "0.25 eV (20%)"}, "top_eV": {"r²SCAN+rVV10": -0.03, "rev-vdW-DF2": 0.16, "optB88-vdW": -0.09, "HSE06-D3(BJ)": -0.01, "spread": "0.25 eV"}, "reaction_energy_with_the_by_product_in_the_gas_eV": {"r²SCAN+rVV10": -0.41, "rev-vdW-DF2": -0.22, "optB88-vdW": -0.4, "HSE06-D3(BJ)": -0.64, "spread": "0.42 eV (102%)"}, "vibrations": "calculated and from the clean face and estimated", "log10_prefactor_per_second_at_400_C": 13.2, "notes_on_the_results": {"doubts": ["Its own way in had a hump, which isn't counted, since in the learned potential another pose gets to the face more easily. No path between the two was searched.", "In DFT its products didn't keep the equation's bonds while they lay together on the surface, so only their energy apart is given.", "Other bonds changed too, or an inhibitor was pushed up, and the energies include that."]}}, "log10_rate_of_the_fastest_reaction_per_site_per_second": {"r²SCAN+rVV10": [-0.7, -0.8, -0.9], "rev-vdW-DF2": [-2.5, -2.2, -2.0], "optB88-vdW": [-0.1, -0.3, -0.5], "HSE06-D3(BJ)": [-0.9, -1.0, -1.0], "spread": [2.4, 1.5]}, "notes_on_the_results": {"doubts": ["Other bonds changed too, or an inhibitor was pushed up, and the energies include that.", "D3's coefficients for Mo switch near these structures, by a step of about 0.14 eV for each such atom, so HSE06-D3(BJ)'s values are less sure."]}}}, "comparison": {"about": "These are calculated steps on ideal slabs, and no forecast of whether or where a film grows, even where the methods agree. A rule that we built on such steps called 22 of 50 published cases of selective deposition rightly (44%), where always saying “no selectivity” gets 25. What follows comes from the same states as the rates above. The precursor's uptake is how often an empty site gains it for at least a second. Where the bound molecule stays that long, every collision is assumed to count, less any that a calculated saddle before that state turns back. Otherwise it's the collisions times the chance of its likeliest reaction that leaves its central atom there. It has a range where a product can fall back or carry that atom off, or where the whole molecule, if it ignored its neighbours, would fill most sites but leaves within a second, as the further step that uses that state up takes a second or no time. Where r²SCAN+rVV10 has a by-product leave within that second, its calculated exit is the further step, and gives no range. By our own criterion the inhibitor stays where a lone molecule takes the layer's form within 100 s at 100 Pa, and then can't return to the gas within a second. A form that loses an H to a metal, or an acidic one to a bare metallic nitride's N or a metal's adsorbed O (whose hop to the metal is assumed), stays instead unless it's over 0.2 eV uphill in free energy, with that H adsorbed or gone as H₂ at 0.1 Pa, and always where we lack the H's energy. The layer is then taken to be complete, unless heat removes one of its molecules, or takes one over the top of a scission on a metal (other than a β hydrogen's), within a second, which may only thin it, and the precursor then has no rate. Nor has it where a form that wouldn't last crosses such a top, or loses one of two fragments other than H, sooner than it returns to the gas. Otherwise, where no form stays the surface is taken to be clean, though a few molecules may still break there, and where only another form does, whose layer wasn't calculated, the precursor has no rate. A layer is full by our own cut-off on what a further molecule gains, and a missing molecule's site is as it was before the inhibitor came. Further bonds, cross-links and reactions of a molecule's leftover ligands are left out, and only a few sorts of loss were searched. A form that has given off a by-product is assumed not to return, though on a hydroxylated oxide it might, by taking a neighbouring OH's proton.", "the_inhibitor's_fate": {"H-covered Ru": {"r²SCAN+rVV10": ["doesn't stay", "doesn't stay", "doesn't stay"], "rev-vdW-DF2": ["doesn't stay", "doesn't stay", "doesn't stay"], "optB88-vdW": ["doesn't stay", "doesn't stay", "doesn't stay"]}, "HfO₂": {"r²SCAN+rVV10": ["thins or decomposes", "thins or decomposes", "thins or decomposes"], "rev-vdW-DF2": ["thins or decomposes", "thins or decomposes", "thins or decomposes"], "optB88-vdW": ["thins or decomposes", "thins or decomposes", "thins or decomposes"], "HSE06-D3(BJ)": ["thins or decomposes", "thins or decomposes", "thins or decomposes"], "ωB97M-V": ["thins or decomposes", "thins or decomposes", "thins or decomposes"]}}, "log10_of_the_precursor's_uptake_on_H-covered Ru_over_that_on_HfO₂": {"without the inhibitor": {"r²SCAN+rVV10": ["-14.4 to -9.6", "-14.9 to -8.3", "-15.2 to -7.5"], "rev-vdW-DF2": ["-17.0 to -11.3", "-17.0 to -9.6", "-16.8 to -8.4"], "optB88-vdW": ["-16.8 to -10.6", "-16.9 to -9.1", "-16.8 to -8.1"], "spread": [2.6, 2.1, 1.6]}}, "at_400_C": {"the inhibitor": "By r²SCAN+rVV10, on H-covered Ru the inhibitor doesn't stay, and on HfO₂ it thins or decomposes. On HfO₂ heat removes a better-held molecule of the layer in very roughly 10^-8 s (C₆H₆N* + H* → aniline, +1.1 eV). What that leaves can differ from the calculated gap.", "without the inhibitor": "By r²SCAN+rVV10, on H-covered Ru the precursor is taken up by reacting (MoO₂Cl₂ → MoO₂Cl* + Cl*), at under 10^-10 s⁻¹, or at about 10^-4 s⁻¹ if that product, which can fall back, is used up at once. On H-covered Ru that reaction may have an easier way than the one that is given, so the rate may be too low. On H-covered Ru every H is taken to stay, but some may leave as H₂ at this temperature, and the uptake at the freed atoms, which is left out, could be far faster and so overturn any lead of the other face's. On HfO₂ the precursor is taken up by reacting (O–H* + MoO₂Cl₂ → O–MoO₂Cl* + HCl), at very roughly 10^4 s⁻¹. On HfO₂ the top is approximate, so the rate is rough. Its calculated uptake is at least tenfold faster on HfO₂ by all 3 methods."}}}